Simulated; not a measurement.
{"formula": "Tl2PuBrCl4", "space_group": "R-3m", "property": "Bader charges", "method": {"name": "r²SCAN+rVV10, with Bader's analysis of the density", "program": "our DFT code", "known_error": "In our tests on over 100 crystals, our DFT code's and VASP's mean charges of an element differed by 0.01 e in the median, and by about 0.3 e at most, in perchlorates, where our DFT code's match a calculation with all the electrons."}, "notes": ["A Bader charge is not an oxidation state: in a salt it's usually smaller, and in an alloy it also counts how the atoms share the space.", "Our own script averages the atoms' charges, and gives any maximum of the density on a bond between two like atoms of a non-metal or metalloid to those atoms.", "The values leave out spin–orbit coupling.", "The remaining notes are on the crystal's structure and ground state.", "A partly filled 5f shell has several states in r²SCAN, and a calculation can end in one that is up to 0.1 eV per atom above the lowest, with another gap and another ranking of the magnetic orders.", "r²SCAN+rVV10 can choose the wrong magnetic order, or give one to a crystal that really has none."], "caution": "The crystal's structure or ground state is in some doubt; see the notes after the results.", "values": {"mean_charges_e": {"Tl": 0.72, "Pu": 2.06, "Br": -0.67, "Cl": -0.71}, "mean_basin_volumes_Å3": {"Tl": 32.9, "Pu": 19.9, "Br": 39.0, "Cl": 29.8}}, "structure": {"cell": {"a": 4.891, "c": 35.386}, "sites": [["Tl", "6c", 0, 0, 0.2161], ["Pu", "3a", 0, 0, 0], ["Br", "3b", 0, 0, 0.5], ["Cl", "6c", 0, 0, 0.0765], ["Cl", "6c", 0, 0, 0.3532]], "relaxed_in": "r²SCAN+rVV10", "starting_structure": "a calculated one from the Alexandria database"}, "ground_state": {"method": "r²SCAN+rVV10", "program": "our DFT code", "energy_above_hull_meV_per_atom": 59, "magnetic_order": "antiferromagnetic", "kind_of_order_is_decided_in_this_method": false}, "notes_on_the_results": {"notes": ["The remaining notes are on the crystal's structure and ground state.", "The crystal's relaxation began in space group C2/m with 8 atoms in the primitive cell, and ended within 0.03 Å of the higher symmetry of space group R-3m.", "The crystal's strongest bonds, judged by their lengths, formed layers before its relaxation, and now form a three-dimensional network.", "The ground state's moments on plutonium are the spins alone, without the orbital moments that spin–orbit coupling brings. The real moments on plutonium, and their order, may be quite different, or they may vanish.", "r²SCAN puts the filled 5f levels of plutonium too high and the empty ones too low, so the real gap may be much wider than r²SCAN's, as it was by 1.5 to 2 eV in our tests of three dioxides. The ground state leaves out spin–orbit coupling, which may narrow or close its gap."]}, "run_times": {"this_property": ["Our DFT code, r²SCAN+rVV10 single point with Bader charges (16 atoms, 96 k-points, spin-polarised): 6.4 min on 16 vCPUs (Intel Xeon)."]}}